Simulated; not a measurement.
{"formula": "Cs2ZrO3", "space_group": "Cmcm", "property": "electronic permittivity and Born charges", "method": {"name": "HSE06 perturbation theory, with the ions held, on the structure from r²SCAN", "program": "dft", "known_error": "In our tests of HSE06 on 19 crystals without moments, the electronic permittivity was typically 2% from the measured one, and at worst 35% too low."}, "notes": ["The indices and the reflectance, at normal incidence, hold well below the gap and above the vibrations, and the polarisability is by Clausius and Mossotti's relation. A single permittivity is a mean over directions, and the single index and the reflectance follow from the mean electronic permittivity. The principal indices are listed lowest first, and the birefringence is their spread.", "Tensors have x along a and y in the plane of a and b, and a Born tensor is that of the atom at its site's listed position, with a row for each direction of the field. An element's sites are numbered in the structure's order.", "The structure's stability wasn't tested in HSE06.", "The remaining notes are on the crystal's structure and ground state.", "The gap in r²SCAN is typically 20 to 30% too narrow, by our tests."], "values": {"electronic_permittivity": 3.19, "refractive_index": 1.79, "principal_refractive_indices": [1.752, 1.799, 1.809], "birefringence": 0.057, "reflectance_below_the_gap": 0.08, "electronic_polarisability_Å3_per_formula_unit": 13.2, "electronic_permittivity_tensor": [[3.07, 0, 0], [0, 3.24, 0], [0, 0, 3.27]], "born_charges_e": [{"site": "Cs", "mean": 1.38, "tensor": [[1.43, -0.17, 0], [-0.11, 1.5, 0], [0, 0, 1.22]]}, {"site": "Zr", "mean": 3.89, "tensor": [[3.17, 0, 0], [0, 3.48, 0], [0, 0, 5.03]]}, {"site": "O1", "mean": -2.11, "tensor": [[-1.48, 0, 0], [0, -3.4, 0], [0, 0, -1.46]]}, {"site": "O2", "mean": -2.27, "tensor": [[-2.28, 0, 0], [0, -1.54, -0.52], [0, -0.69, -3.0]]}]}, "structure": {"cell": {"a": 11.35, "b": 7.73, "c": 5.954}, "sites": [["Cs", "8g", 0.1632, 0.1459, 0.25], ["Zr", "4c", 0, 0.5833, 0.25], ["O", "4c", 0, 0.8313, 0.25], ["O", "8e", 0.3824, 0, 0]], "relaxed_in": "r²SCAN", "starting_structure": "a calculated one from the Materials Project"}, "ground_state": {"method": "r²SCAN", "program": "dft", "energy_above_hull_meV_per_atom": 0, "magnetic_order": "none"}, "run_times": {"this_property": ["HSE06 single point (12 atoms, 16 k-points): 10 s on 16 vCPUs (AMD EPYC).", "HSE06 DFPT permittivity and Born charges with their ground state (12 atoms, 16 k-points): 5.2 min on 16 vCPUs (AMD EPYC).", "Together these used 87 vCPU-minutes."]}}